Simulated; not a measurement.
{"formula": "Mg2IrH7", "space_group": "R-3m", "property": "refractive index and optical absorption", "method": {"name": "r²SCAN by independent particles, moved to HSE06's gap, without excitons, local fields, phonons or spin–orbit coupling", "program": "dft", "known_error": "In our tests on 54 crystals with direct gaps over 1.2 eV, it missed the refractive index measured below the gap by 3% on average, while Abbe numbers were about a quarter too high, and absorption near the edge was often only half the measured."}, "notes": ["If p, d or f levels of Ir form a band edge, spin–orbit coupling mixes them, which can brighten a weak or forbidden transition, though not one that parity forbids, and can shrink the spread between polarisations.", "If this gap lies between the filled and the empty d levels of Ir, excitations within that shell can absorb light far below it.", "The onsets share the error of HSE06's gap. In our tests on nine compounds of Pd, Pt or Ir without moments, none an oxide, fluoride or chloride, HSE06 missed the measured gap by 0.3 eV on average, either way.", "Coordinates of k are in the reciprocal axes of the conventional cell.", "The remaining notes are on the crystal's structure and ground state.", "The gap in r²SCAN is typically 20 to 30% too narrow, by our tests."], "values": {"refractive_index_at_long_wavelengths": 1.91, "electronic_permittivity": 3.63, "refractive_index_at_589_nm": 1.94, "refractive_index_at_589_nm_by_polarisation": {"across c": 1.99, "along c": 1.86}, "birefringence_at_long_wavelengths": 0.114, "birefringence_at_589_nm": 0.124, "abbe_number": 33, "onset_of_direct_absorption_at_1_per_μm_eV": 5.35, "onset_above_band_gap_eV": 0.26, "onset_of_direct_absorption_at_10_per_μm_eV": 6.05, "direct_absorption_at_589_nm_per_μm": 0, "efficiency_of_an_ideal_solar_cell_0.5_μm_thick_by_direct_absorption_percent": 0.0}, "structure": {"cell": {"a": 4.584, "c": 16.666}, "sites": [["Mg", "6c", 0, 0, 0.3933], ["Ir", "3a", 0, 0, 0], ["H", "3b", 0, 0, 0.5], ["H", "18h", 0.1645, 0.8355, 0.9392]], "relaxed_in": "r²SCAN", "starting_structure": "a calculated one from the Alexandria database"}, "ground_state": {"method": "r²SCAN", "program": "dft", "energy_above_hull_meV_per_atom": 3, "magnetic_order": "none"}, "notes_on_the_results": {"notes": ["Every transition is moved up by 0.76 eV, which makes the least direct gap 5.32 eV, as in HSE06. The band gap in HSE06 is 5.09 eV, and without phonons nothing is absorbed between the two.", "The transition across r²SCAN's least direct gap, at the zone-boundary point k = (0.5, 0, 0.5), is weak: its Kane energy 2|p|²/m is 0.73 eV, as a mean over polarisations (0.98 across c and 0.23 along c). The first transition at that point whose mean Kane energy is 1 eV or more lies 0.82 eV higher.", "Some polarisation reaches 1 per μm at 5.34 eV, and at 5.44 eV all of them do, a spread of 0.10 eV. By axis, it is first reached at 5.34 eV across c and 5.44 eV along c.", "Up to 12 eV, the mean ε₂, smoothed by 0.1 eV, has peaks of 6.3 at 7.1 eV, 8.9 at 8.9 eV and 4.9 at 11.2 eV.", "Spin–orbit coupling, which is left out, narrows the band gap by 0.10 eV, but hardly changes the least direct one."]}, "run_times": {"this_property": ["HSE06 single point with band energies (10 atoms, 4×4×4 k-mesh, bands at 1 k-point): 8 s on 16 vCPUs (Intel Xeon).", "r²SCAN single point with independent-particle optics (10 atoms, 196 k-points, 53 bands, k·p interpolation between the k-points): 29 s on 4 vCPUs (Intel Xeon).", "r²SCAN single point with independent-particle optics (10 atoms, 196 k-points, 1 k-point for the optics, 23 empty bands): 5 s on 4 vCPUs (Intel Xeon).", "Together these used 4.4 vCPU-minutes."]}}